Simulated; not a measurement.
{"series": "Ag through openings in monolayer 1H-WS₂", "what_changes": "the opening", "about": "These values are gathered from the members' own records, and the series may have further members that aren't given here. A pair of members is compared in the methods that have both. The methods disagree on it if two put it in opposite orders, each by more than any stated margin, and it's otherwise too close to tell if one is within that margin. Signs are counted likewise. A percentage is null where the mean size is within the margin. Agreement between methods doesn't show that they're right.", "quantities": [{"quantity": "the barrier for one neutral atom to pass through, from where it lands on the upper face (0 where it falls into the opening; a low one can hide a deep trap, as it leaves out the energy to get away), in eV", "methods_and_checks": ["Plane-wave PAW DFT in our DFT code, on a neutral, free-standing sheet. r²SCAN+rVV10 (in TaS₂ and NbS₂, rev-vdW-DF2) relaxed the minima and paths, which the learned potential PET-MAD-S 1.6 proposed, and the other functionals are single points at its structures. The barriers are unchecked, as we found no measured one for a metal's passage through a known opening. Against related measurements, mostly on supported sheets or bulk crystals, r²SCAN+rVV10 missed two of our marks. Taking a top under the free atom's energy plus 0.3 eV as passable, it gave 4 of 5 reported outcomes (3 of them inferred with DFT's help), but not the only one that was blocked, Au at bilayer silica. For K on graphene it gave a binding 46% (0.46 eV) stronger, and a height just over 7% lower, than those on graphite, against marks of 25% and 7%. It met our marks on 6 bond lengths in graphene's holes (1.2% off on average; 4 are EXAFS fits of N-doped carbon powders) and on adatoms' sites and magnetism (5 of 6 right, but not Co's site). The search can miss a lower path or minimum. A second one, with other random starts and twice the effort, moved 5 of 58 random cases' barriers by over 0.1 eV: one down by 0.4 eV (53%), and four up by 8 to 14%. Another learned potential led DFT to a barrier over 0.1 eV lower in 2 of 27 (by 4 to 5%), and to such a deeper minimum in 1 of 28 (by 7% of its binding). Cells about twice as large moved 10 barriers by 0.05 eV on average (1.5% of their mean, but 45% of the smallest), and their binding energies by up to 7%, though the cases that depend most on the k-mesh weren't among them. In 4 cases VASP, on the same structures, differed by up to 0.02 eV in the barrier (at most 8%) and up to 0.13 eV in the binding energy (29% of that one)."], "members": [{"member": "O in place of one S of the upper face", "r²SCAN+rVV10": 7.11, "HSE06+rVV10": 6.94, "rev-vdW-DF2": 7.24, "RPBE": 7.85}, {"member": "no defect", "r²SCAN+rVV10": 7.3, "HSE06+rVV10": 7.22, "rev-vdW-DF2": 7.4, "RPBE": 8.09}, {"member": "one S vacancy in the upper face", "r²SCAN+rVV10": 6.98, "HSE06+rVV10": 7.17, "rev-vdW-DF2": 6.83, "RPBE": 7.06}, {"member": "one W vacancy", "note": "In r²SCAN+rVV10 the opening holds the atom 2.7 eV more tightly than the perfect sheet does, so getting away costs more than passing.", "r²SCAN+rVV10": 0.02, "HSE06+rVV10": 0.01, "rev-vdW-DF2": 0.02, "RPBE": 0.02}, {"member": "two S vacancies, one in each face and as close as they can be", "r²SCAN+rVV10": 5.05, "HSE06+rVV10": 5.0, "rev-vdW-DF2": 5.08, "RPBE": 5.55}, {"member": "two neighbouring S vacancies in the upper face", "r²SCAN+rVV10": 6.03, "HSE06+rVV10": 6.16, "rev-vdW-DF2": 5.95, "RPBE": 6.35}, {"member": "a vacancy of one W and three of its S neighbours (cut from the upper face)", "note": "In r²SCAN+rVV10 the opening holds the atom 1.9 eV more tightly than the perfect sheet does, so getting away costs more than passing.", "r²SCAN+rVV10": 0.43, "HSE06+rVV10": 0.49, "rev-vdW-DF2": 0.44, "RPBE": 0.5}, {"member": "two neighbouring empty S columns", "r²SCAN+rVV10": 3.36, "HSE06+rVV10": 3.47, "rev-vdW-DF2": 3.55, "RPBE": 3.95}, {"member": "a vacancy of one W and all its six S neighbours", "note": "From above the atom relaxes as far as it does from below, so no barrier was found on the way in. What holds it back is the depth of its minimum. In r²SCAN+rVV10 the opening holds the atom 4.2 eV more tightly than the perfect sheet does, so getting away costs more than passing. ", "r²SCAN+rVV10": 0.0}], "agreement": {"margin": 0.1, "all methods": {"on_each_member's_sign": {"agree": 7, "disagree": 0, "too_close_to_tell": 1}, "on_each_pair's_order": {"agree": 26, "disagree": 1, "too_close_to_tell": 1}}, "HSE06+rVV10 against r²SCAN+rVV10": {"on_each_member's_sign": {"agree": 7, "disagree": 0, "too_close_to_tell": 1}, "on_each_pair's_order": {"agree": 26, "disagree": 1, "too_close_to_tell": 1}, "mean_difference": 0.0225, "mean_absolute_difference_as_percent_of_the_mean_size": 2.2, "mean_absolute_difference_in_changes_between_members_as_percent_of_their_mean_size": 4.3}, "rev-vdW-DF2 against r²SCAN+rVV10": {"on_each_member's_sign": {"agree": 7, "disagree": 0, "too_close_to_tell": 1}, "on_each_pair's_order": {"agree": 28, "disagree": 0}, "mean_difference": 0.0288, "mean_absolute_difference_as_percent_of_the_mean_size": 1.9, "mean_absolute_difference_in_changes_between_members_as_percent_of_their_mean_size": 3.9}, "RPBE against r²SCAN+rVV10": {"on_each_member's_sign": {"agree": 7, "disagree": 0, "too_close_to_tell": 1}, "on_each_pair's_order": {"agree": 28, "disagree": 0}, "mean_difference": 0.386, "mean_absolute_difference_as_percent_of_the_mean_size": 8.5, "mean_absolute_difference_in_changes_between_members_as_percent_of_their_mean_size": 11.0}}}, {"quantity": "the atom's binding energy in the deepest minimum that was found at the opening with the sheet's atoms in their places, from the free atom (positive where it binds), in eV", "methods_and_checks": ["Plane-wave PAW DFT in our DFT code, on a neutral, free-standing sheet. r²SCAN+rVV10 (in TaS₂ and NbS₂, rev-vdW-DF2) relaxed the minima and paths, which the learned potential PET-MAD-S 1.6 proposed, and the other functionals are single points at its structures. The barriers are unchecked, as we found no measured one for a metal's passage through a known opening. Against related measurements, mostly on supported sheets or bulk crystals, r²SCAN+rVV10 missed two of our marks. Taking a top under the free atom's energy plus 0.3 eV as passable, it gave 4 of 5 reported outcomes (3 of them inferred with DFT's help), but not the only one that was blocked, Au at bilayer silica. For K on graphene it gave a binding 46% (0.46 eV) stronger, and a height just over 7% lower, than those on graphite, against marks of 25% and 7%. It met our marks on 6 bond lengths in graphene's holes (1.2% off on average; 4 are EXAFS fits of N-doped carbon powders) and on adatoms' sites and magnetism (5 of 6 right, but not Co's site). The search can miss a lower path or minimum. A second one, with other random starts and twice the effort, moved 5 of 58 random cases' barriers by over 0.1 eV: one down by 0.4 eV (53%), and four up by 8 to 14%. Another learned potential led DFT to a barrier over 0.1 eV lower in 2 of 27 (by 4 to 5%), and to such a deeper minimum in 1 of 28 (by 7% of its binding). Cells about twice as large moved 10 barriers by 0.05 eV on average (1.5% of their mean, but 45% of the smallest), and their binding energies by up to 7%, though the cases that depend most on the k-mesh weren't among them. In 4 cases VASP, on the same structures, differed by up to 0.02 eV in the barrier (at most 8%) and up to 0.13 eV in the binding energy (29% of that one)."], "members": [{"member": "O in place of one S of the upper face", "r²SCAN+rVV10": 0.75, "HSE06+rVV10": 0.59, "rev-vdW-DF2": 0.58, "RPBE": -0.03}, {"member": "no defect", "r²SCAN+rVV10": 0.7, "HSE06+rVV10": 0.57, "rev-vdW-DF2": 0.58, "RPBE": 0.03}, {"member": "one S vacancy in the upper face", "r²SCAN+rVV10": 2.35, "HSE06+rVV10": 2.35, "rev-vdW-DF2": 1.99, "RPBE": 1.17}, {"member": "one W vacancy", "r²SCAN+rVV10": 3.42, "HSE06+rVV10": 3.54, "rev-vdW-DF2": 2.88, "RPBE": 1.89}, {"member": "two S vacancies, one in each face and as close as they can be", "r²SCAN+rVV10": 2.26, "HSE06+rVV10": 2.26, "rev-vdW-DF2": 1.88, "RPBE": 1.11}, {"member": "two neighbouring S vacancies in the upper face", "r²SCAN+rVV10": 2.45, "HSE06+rVV10": 2.43, "rev-vdW-DF2": 2.12, "RPBE": 1.31}, {"member": "a vacancy of one W and three of its S neighbours (cut from the upper face)", "r²SCAN+rVV10": 2.58, "HSE06+rVV10": 2.48, "rev-vdW-DF2": 2.26, "RPBE": 1.49}, {"member": "two neighbouring empty S columns", "r²SCAN+rVV10": 2.71, "HSE06+rVV10": 2.74, "rev-vdW-DF2": 2.33, "RPBE": 1.56}, {"member": "a vacancy of one W and all its six S neighbours", "r²SCAN+rVV10": 4.95, "HSE06+rVV10": 4.71, "rev-vdW-DF2": 4.57, "RPBE": 3.88}], "agreement": {"margin": 0.1, "all methods": {"on_each_member's_sign": {"agree": 7, "disagree": 0, "too_close_to_tell": 2}, "on_each_pair's_order": {"agree": 31, "disagree": 0, "too_close_to_tell": 5}}, "HSE06+rVV10 against r²SCAN+rVV10": {"on_each_member's_sign": {"agree": 9, "disagree": 0}, "on_each_pair's_order": {"agree": 32, "disagree": 0, "too_close_to_tell": 4}, "mean_difference": -0.0556, "mean_absolute_difference_as_percent_of_the_mean_size": 3.6, "mean_absolute_difference_in_changes_between_members_as_percent_of_their_mean_size": 9.1}, "rev-vdW-DF2 against r²SCAN+rVV10": {"on_each_member's_sign": {"agree": 9, "disagree": 0}, "on_each_pair's_order": {"agree": 32, "disagree": 0, "too_close_to_tell": 4}, "mean_difference": -0.331, "mean_absolute_difference_as_percent_of_the_mean_size": 13.4, "mean_absolute_difference_in_changes_between_members_as_percent_of_their_mean_size": 9.5}, "RPBE against r²SCAN+rVV10": {"on_each_member's_sign": {"agree": 7, "disagree": 0, "too_close_to_tell": 2}, "on_each_pair's_order": {"agree": 32, "disagree": 0, "too_close_to_tell": 4}, "mean_difference": -1.08, "mean_absolute_difference_as_percent_of_the_mean_size": 44.0, "mean_absolute_difference_in_changes_between_members_as_percent_of_their_mean_size": 18.6}}}]}